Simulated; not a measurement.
{"formula": "TaCoIr", "space_group": "P6_3/mmc", "property": "magnetic moments under pressure", "method": {"name": "r²SCAN, from cells of slightly less and more volume with the shape and atoms relaxed, at 0 K", "program": "dft", "known_error": "In our tests of r²SCAN on three strongly magnetic metals, the net moment's fall with pressure was within 12% of the measured one in two of them, but three times too small in YFe₂, and in 29 crystals whose d ln m/d ln V was 1 or more, another meta-GGA found no magnetic order in half, and typically differed by a factor of two in the rest."}, "notes": ["The values leave out spin–orbit coupling.", "The remaining notes are on the crystal's structure and ground state.", "r²SCAN puts the magnetic metals Cr, Fe and Co too low in energy beside many of their compounds, so one that has been made can seem unstable, most of all where that element is among its competing phases.", "r²SCAN can give a metal moments that are too large, or that the real one lacks, and can choose the wrong order."], "values": {"log_moment_slope_with_log_volume": 4.04, "hydrostatic_bulk_modulus_GPa": 275}, "structure": {"cell": {"a": 4.244, "c": 5.344}, "sites": [["Ta", "2c", "1/3", "2/3", 0.25], ["Co", "2d", "1/3", "2/3", 0.75], ["Ir", "2a", 0, 0, 0]], "relaxed_in": "r²SCAN", "starting_structure": "a calculated one from the Open Quantum Materials Database"}, "ground_state": {"method": "r²SCAN", "program": "dft", "energy_above_hull_meV_per_atom": 1, "magnetic_order": "antiferromagnetic"}, "notes_on_the_results": {"notes": ["With 2% less and more volume (steps of 0.02 in ln V), and the shape and atoms relaxed, in the same magnetic order, the pressure changes by +5.72 and −5.27 GPa, which is a bulk modulus of 275 GPa. Each 1% of volume changes a by 0.32% and c by 0.35%.", "The integral of the spin density's size, which is 0.44 μB per atom, changes by −8.67% when squeezed and by +7.50% when stretched, so d ln m/d ln V is 4.04."]}, "run_times": {"this_property": ["r²SCAN relaxation in a fixed cell, 5 runs (6 atoms, 1,296 k-points, spin-polarised, 1 step): 11 to 15 s each on 16 vCPUs (AMD EPYC), summing to 65 s."]}}